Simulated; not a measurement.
{"formula": "CaAgBiTe3", "space_group": "P2_1/m", "property": "relaxed structure and formation energy", "method": {"name": "r²SCAN+rVV10", "program": "dft"}, "notes": ["The values with spin–orbit coupling rest on a further run, with no atom moved. All the others leave it out. In our tests on four compounds of Pb, formation energies lay 0.12 eV per atom below measured enthalpies on average without the coupling, and 0.03 below with it.", "The hull is built from a list of measured and predicted phases of these elements, in the same method. Most of those were relaxed by a learned potential and then loosely by DFT, which in a few left the potential's cell as it was.", "In our tests the cohesive energies of 22 transition metals missed by 0.4 eV per atom on average, and a compound carries its elements' errors in proportion.", "Without spin–orbit coupling, which lowers free atoms of Tl, Pb, Bi and Po, the cohesive energy is too high.", "A label such as Te1 counts that element's sites, in the structure's order.", "The formation energy is relative to fcc Ag, fcc Ca, rhombohedral Bi and trigonal Te.", "Our list of phases has no other structure of this formula, so none was compared.", "Its two gaps alone don't show whether spin–orbit coupling has inverted the bands.", "r²SCAN+rVV10 puts Cu's and Ag's filled d levels too high, so such a compound's gap is typically 0.6 to 1.1 eV too narrow, and can close.", "With spin–orbit coupling a gap in r²SCAN+rVV10 is usually too narrow, unless the bands are inverted, so it needn't be nearer the real one than the gap without."], "values": {"formation_energy_eV_per_atom": -0.71, "energy_above_hull_meV_per_atom": 64, "cohesive_energy_eV_per_atom": 3.28, "band_gap_eV": 1.16, "gap_is_direct": false, "least_direct_gap_eV": 1.27, "density_g_per_cm3": 6.67, "volume_Å3_per_atom": 30.71, "magnetic_order": "none", "formation_energy_with_spin_orbit_eV_per_atom": -0.666, "band_gap_with_spin_orbit_eV": 0.32, "least_direct_gap_with_spin_orbit_eV": 0.42, "dimensions_of_bonding": 3, "is_polar": false, "nearest_neighbours_Å": {"Ag–Ag": 2.84, "Ag–Te": 2.89, "Bi–Te": 3.09, "Ca–Te": 3.24}, "neighbours": {"Ag": "2 Ag at 2.84 Å, 4 Te (2 at 2.89, 1 at 2.90 and 1 at 2.92 Å) and 1 Ca at 3.44 Å [AgTe₄ tetrahedron, angles 97 to 121°]", "Ca": "7 Te at 3.24 to 3.66 Å and 1 Ag at 3.44 Å", "Bi": "6 Te at 3.09 to 3.18 Å [BiTe₆ octahedron, angles 85 to 97°]", "Te1": "1 Ag at 2.90 Å, 2 Bi at 3.11 Å and 3 Ca (2 at 3.29 and 1 at 3.66 Å)", "Te2": "3 Bi (1 at 3.09 and 2 at 3.14 Å) and 2 Ca at 3.28 Å", "Te3": "3 Ag (2 at 2.89 and 1 at 2.92 Å), 1 Bi at 3.18 Å and 2 Ca at 3.24 Å"}, "shortest_distances_of_other_pairs_Å": {"Ag–Bi": 3.73}, "lowest_mixture_of_other_formulas": [{"formula": "Bi2Te3", "space_group": "R-3m", "share_of_atoms": 0.417, "formation_energy_eV_per_atom": -0.268, "structure_is_from": "the Materials Project"}, {"formula": "CaTe", "space_group": "Fm-3m", "share_of_atoms": 0.333, "formation_energy_eV_per_atom": -1.927, "structure_is_from": "the Materials Project"}, {"formula": "Ag2Te", "space_group": "P2_1/c", "share_of_atoms": 0.25, "formation_energy_eV_per_atom": -0.081, "structure_is_from": "the Materials Project"}], "energy_above_that_mixture_meV_per_atom": 64}, "structure": {"cell": {"a": 8.813, "b": 4.363, "c": 9.788, "beta": 101.76}, "sites": [["Ag", "2e", 0.076, 0.25, 0.0784], ["Ca", "2e", 0.1798, 0.25, 0.7581], ["Bi", "2e", 0.6705, 0.25, 0.6613], ["Te", "2e", 0.0892, 0.25, 0.3765], ["Te", "2e", 0.5862, 0.25, 0.3394], ["Te", "2e", 0.7392, 0.25, 0.9926]], "relaxed_in": "r²SCAN+rVV10", "before_relaxation": {"source": "a calculated one from the Alexandria database", "space_group": "P2_1/m", "cell": {"a": 8.893, "b": 4.406, "c": 9.868, "beta": 100.63}, "sites": [["Ag", "2e", 0.0759, 0.25, 0.0817], ["Ca", "2e", 0.1729, 0.25, 0.7598], ["Bi", "2e", 0.6679, 0.25, 0.6611], ["Te", "2e", 0.0919, 0.25, 0.3796], ["Te", "2e", 0.591, 0.25, 0.3415], ["Te", "2e", 0.7415, 0.25, 0.9941]]}}, "notes_on_the_results": {"notes": ["DFT reaches this structure both by itself and after a learned potential has taken the relaxation's first steps. No distortion of lower symmetry was looked for, except any that an order of spins or orbitals brings, so the crystal may be unstable against one.", "Through its 4 Te, Ag shares edges with 2 Ag, 3 Ca and 2 Bi, and corners with 2 Ag (Ag–Te–Ag 98°), 3 Ca and 1 Bi. Through its 7 Te, Ca shares faces with 2 Ca, edges with 3 Ag, 2 Ca and 4 Bi, and corners with 3 Ag and 6 Bi. Through its 6 Te, Bi shares edges with 2 Ag, 4 Ca and 4 Bi, and corners with 1 Ag and 6 Ca.", "No moments survive from a start with parallel spins.", "The band gap is indirect, from Γ to a point near k = (0.53, 0, −0.25). The least direct gap lies at a point near k = (0.53, 0, −0.29). Here k is in the reciprocal axes of the conventional cell."], "on_the_method": {"known_error": "On compounds with a large volume per atom in our tests, it missed measured formation enthalpies by 0.06 eV per atom and volumes by 1.7% on average. Its competing phases and elements may have used any of our builds. Put on one zero, their energies agreed within 0.13 meV per atom in nine of ten, but about one magnetic run in fifty ended in another state."}}, "run_times": {"relaxation_and_ground_state": ["The learned potential PET-MAD, first guess at the structure, which DFT may not use (12 atoms): 12 s on 4 vCPUs (AMD EPYC).", "r²SCAN+rVV10 single point, 3 runs (12 atoms): from 11 s (18 k-points) to 24 s (30 k-points, spin-polarised) on 4 vCPUs (AMD EPYC), summing to 59 s.", "r²SCAN+rVV10 single point (12 atoms, 100 k-points): 7 s on 16 vCPUs (AMD EPYC).", "r²SCAN+rVV10 relaxation, 3 runs (12 atoms): from 10 s (18 k-points, 5 steps) to 15 s (30 k-points, 8 steps) on 16 vCPUs (AMD EPYC), summing to 38 s.", "r²SCAN+rVV10 single point with band energies, 3 runs (12 atoms, 30 k-points): from 13 s (bands at 52 k-points) to 16 s (bands at 85 k-points) on 16 vCPUs (AMD EPYC), summing to 43 s.", "r²SCAN+rVV10 single point with band energies (12 atoms, 30 k-points, bands at 22 k-points): 25 s on 4 vCPUs (AMD EPYC).", "r²SCAN+rVV10+SOC single point with band energies, 2 runs (12 atoms, 18 k-points): 17 s (bands at 16 k-points) and 22 s (with a search for the band edges over many further k-points) on 16 vCPUs (AMD EPYC).", "Together these used 40 vCPU-minutes."]}}